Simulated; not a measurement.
{"formula": "CsLiThO3", "space_group": "Cmcm", "property": "orbital make-up of the electronic states", "method": {"name": "r²SCAN, with Löwdin's projections of the states", "program": "our DFT code", "known_error": "In our tests on 61 crystals, our DFT code and VASP agreed within 0.05 eV on a centre and 1 point on a share nine times in ten, but another choice of orbitals often changes a share by 10 to 60% of itself, and typically moves a centre by 0.1 eV, or by 0.3 for an early metal's d and 0.7 for a metal's p."}, "notes": ["Our DFT code projects the states on free atoms' orbitals, made orthogonal by Löwdin's method, and our own script averages over energy, so counts and shares are approximate.", "A shell's centre is the mean energy of the middle 80% of its filled states, over all its element's atoms, and its marks are the means around their 10% and 90% points. Its count includes its share of the bonds, so a formally empty shell has one too.", "What a shell has below the lowest energy that is counted, as in the 2s bands of N, O and F, is left out, so its count can be short.", "Energies are from the valence-band top, and states are counted down to −12 eV, or −17 for Cs 5p. A shell may have gaps between its marks, so its centre is a mean and needn't be a level. Weight in a distant band can pull a mark far out, and the centre too.", "The shares of the highest filled and the lowest empty state are means over any states that are degenerate with them. Those within 0.3 eV can differ, since a flatter band nearby can outweigh that state.", "In reality the 5f states of Th are much changed by spin–orbit coupling and by correlation, which are left out, so their figures are only a rough guide.", "The empty d shell of Cs isn't projected on, so the other atoms' shares take in part of that weight.", "The d shell of Th is wide enough to take in part of the neighbours' states, so its weight in the filled states can be too high.", "The f shell of Th is empty in the free atom, so its count is mixed in from other states, and its weight in the filled states depends much on the projection.", "r²SCAN puts the empty f levels of Th too low, so their share of the lowest empty states can be too high.", "These states are calculated without spin–orbit coupling, which would split Cs 5p, Th 5f and Th 6d.", "The remaining notes are on the crystal's structure and ground state.", "The gap in r²SCAN is typically 20 to 30% too narrow, by our tests.", "With spin–orbit coupling a gap in r²SCAN is usually too narrow, so it needn't be nearer the real one than the gap without."], "caution": "Some of these results are doubtful; see the notes after them.", "values": {"filled_shells": {"Cs 5p": {"electrons_per_atom": 5.9, "centre_eV": -7.47, "lower_mark_eV": -8.1, "upper_mark_eV": -7.0}, "Th 6d": {"electrons_per_atom": 1.5, "centre_eV": -2.2, "lower_mark_eV": -3.2, "upper_mark_eV": -1.0}, "Th 5f": {"electrons_per_atom": 0.7, "centre_eV": -1.06, "lower_mark_eV": -2.1, "upper_mark_eV": -0.4}, "O 2p": {"electrons_per_atom": 4.9, "centre_eV": -1.41, "lower_mark_eV": -2.5, "upper_mark_eV": -0.5}}, "shares_within_0.3_eV_of_the_valence_band_top_percent": {"O 2p": 82, "Th 5f": 8, "Th 6d": 1, "the rest": 10}, "shares_within_0.3_eV_of_the_conduction_band_bottom_percent": {"Th 6d": 44, "Th 5f": 8, "O 2p": 3, "the rest": 44}, "shares_of_the_highest_filled_state_percent": {"O 2p": 81, "Th 5f": 9, "the rest": 10}, "shares_of_the_lowest_empty_state_percent": {"Th 6d": 65, "O 2p": 2, "Th 5f": 1, "the rest": 31}}, "structure": {"cell": {"a": 3.695, "b": 13.093, "c": 9.238}, "sites": [["Cs", "4c", 0, 0.2646, 0.25], ["Li", "4c", 0, 0.5454, 0.25], ["Th", "4a", 0, 0, 0], ["O", "4c", 0, 0.9693, 0.25], ["O", "8f", 0, 0.399, 0.5577]], "relaxed_in": "r²SCAN", "starting_structure": "a calculated one from the Alexandria database"}, "ground_state": {"method": "r²SCAN", "program": "our DFT code", "energy_above_hull_meV_per_atom": 10, "magnetic_order": "none"}, "notes_on_the_results": {"notes": ["The highest energy at which Cs 5p holds most of the states is −6.66 eV, and the next band begins 3.55 eV above that.", "The rest of the states lies in shells that aren't named, such as most elements' outer s, or in no orbital, as between the atoms. At the conduction-band bottom it is so large that the named shells are a poor description. Most metals' empty p shells aren't projected on, so their neighbours' counts and shares take in part of that weight."]}, "run_times": {"this_property": ["Our DFT code, r²SCAN single point with density of states (12 atoms, 147 k-points, 1,536-point k-mesh for the density of states): 65 s on 16 vCPUs (Intel Xeon)."]}}